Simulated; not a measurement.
{"formula": "LaHfAs2", "space_group": "R-3m", "property": "optical response and colour of a metal", "method": {"name": "r²SCAN", "program": "dft", "known_error": "In our tests on 21 metals, its reflectance near 633 nm missed the measured one by 4 percentage points in the median, but by 19 to 28 in copper, TiN and AuAl₂, and in an earlier test by 38 in VN."}, "notes": ["The spectrum is that of independent particles, without local fields or spin–orbit coupling. The free electrons' damping isn't calculated, but taken as 0.1 eV. The transitions between bands are smeared by 0.1 eV, and their lifetimes, which would smooth peaks and dips, are left out.", "A reflectance is a flat surface's at normal incidence, and the colour is that of its mirror reflection in daylight. They and ε are means over polarisations. The film is free-standing and has that mean ε, and the sunlight is AM1.5G. The sphere is far smaller than the wavelength, and a value for a range is a mean over photon energy. The dip is the lowest clear local minimum from 390 to 750 nm, and its place is only rough.", "r²SCAN misplaces the f levels of La, so the transitions from or to them are unreliable.", "The lowest plasmon is taken as the first energy at which ε₁ rises through zero with an ε₂ under 2, or under 5 if that zero is sharp. The strongest peak of energy loss can lie far higher. Over 8 eV ε₁ often grazes zero, so the plasmon can be many eV wide, and another zero could have counted. Its energy hasn't been tested against measurement."], "structure": {"cell": {"a": 4.041, "c": 20.308}, "sites": [["La", "3a", 0, 0, 0], ["Hf", "3b", 0, 0, 0.5], ["As", "6c", 0, 0, 0.2388]], "relaxed_in": "r²SCAN", "starting_structure": "a calculated one from the Alexandria database"}, "values": {"unscreened_plasma_energy_of_free_electrons_eV": 4.46, "least_unscreened_plasma_energy_over_polarisations_eV": 4.35, "polarisation_of_plasmon_and_onset": "none, as they are those of the mean ε", "lowest_plasmon_eV": 11.84, "interband_onset_eV": null, "reflectance_percent": {"450 nm": 38, "550 nm": 38, "633 nm": 33, "650 nm": 32}, "permittivity_at_633_nm": {"ε1": 9.0, "ε2": 7.6}, "dip_in_reflectance": {"wavelength_nm": 400, "reflectance_percent": 36}, "interband_ε2": {"0.5 eV": 14, "0.75 eV": 10, "1 eV": 6.2, "1.25 eV": 5.8, "1.5 eV": 5.3, "2 eV": 7.9, "3 eV": 9.5, "5 eV": 11}, "colour_CIELAB": {"L*": 67, "a*": -5, "b*": -1, "C*": 5}, "sunlight_absorbed_by_an_opaque_piece_percent": 57, "daylight_through_a_10_nm_film_percent": 38, "width_of_hyperbolic_range_eV": 0.0, "absorption_of_a_small_sphere_in_water_um2_per_um3": {"400 to 700 nm": 12, "700 to 1350 nm": 12}, "mean_interband_ε2_from_800_to_2500_nm": 7.8}, "ground_state": {"method": "r²SCAN", "program": "dft", "energy_above_hull_meV_per_atom": 20, "magnetic_order": "none"}, "notes_on_the_results": {"notes": ["The free electrons' plasma energy is 4.46 eV (4.5 across c and 4.3 along c). The mean ε₁ first rises through zero at 1.31 eV, but with an ε₂ of 6.5 that is too damped to count as a plasmon. The lowest zero that is sharp, or has little loss, is the plasmon at 11.84 eV.", "Up to 8 eV, the mean ε₂ of the transitions between bands has local peaks of 18 at 0.4 eV, 12 at 2.4 eV and 12 at 4.6 eV. It is already over 1 at 0.3 eV, the lowest energy that is looked at, so no onset is given. A clear window, in which it stays under 1 just above the plasmon, is looked for only where the plasmon lies under 5 eV.", "At 633 nm, depending on the polarisation, it reflects 34% across c and 30% along c, a contrast of 5 points by the unrounded values.", "Between 0.5 and 5 eV, a small sphere of it in water absorbs with its most prominent peak at 1.24 eV, where its cross-section for each volume is 18 μm² per μm³ and ε is −1.2 + 6.7i for the polarisation that absorbs most. By 5 eV that cross-section has risen further, to 46. The sphere's plasmon needs ε₁ near −3.5 and a small ε₂.", "From 4.90 eV to 6.01 eV, ε₁ is negative for one polarisation and positive for another, and that is the widest of several such stretches. But to count as hyperbolic it has to be larger in size than ε₂ in both, and no such range is 0.05 eV wide. Within that stretch it comes nearest at 5.64 eV, where ε is −1.8 + 9.4i across c and 1.1 + 9.1i along c."]}, "run_times": {"this_property": ["r²SCAN single point with independent-particle optics (4 atoms, 784 k-points, 79 bands, k·p interpolation between the k-points): 63 s on 4 vCPUs (Intel Xeon)."]}}